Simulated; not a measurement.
{"fragment": "CH3CCC(CH3)O", "formula": "C5H6O", "covered_by": "O*, 6 in the cell, or 5.9 a nm²", "face": "RhAl(110)", "about": "Part of a network of reactions for the thermal atomic layer deposition of RhAl on itself. The slab was cut from the crystal at rev-vdW-DF2's lattice (a = 2.990 Å), and is 6.4 Å thick, with its lowest 50% of atoms held and Al and Rh outermost. In rev-vdW-DF2 it had the lowest surface energy of 8 endings of 5 low-index faces that aren't polar, each in its smallest cell, at chemical potentials midway between those of the film's equilibria with its two neighbouring solids. In rev-vdW-DF2's tests of this slab with Cl, CO and an adatom, a finer k-mesh than the energies' moved an energy of adsorption by up to 0.04 eV (2.3%), a wider cell (where the site was the same) by 0.009 eV (0.5%), and more held layers by 0.06 eV (3.7%), where the percentages are of those energies' mean size.", "method": "Plane-wave PAW DFT in our DFT code. rev-vdW-DF2 made the structures and vibrations, from starts that learned potentials proposed, and r²SCAN+rVV10, optB88-vdW and RPBE are single points on those structures. optB88-vdW is close kin to rev-vdW-DF2, so their agreement shows little. RPBE has no dispersion, so it binds large fragments too weakly, to the slab and to each other. A star marks what is adsorbed. Energies are electronic, with no zero-point energy unless they say so. PET-MAD ran with D3 dispersion. The slab is Al32Rh32, with its lowest 32 atoms held, in a cell of 1.01 nm² by 25 Å, with a dipole correction. Its k-mesh is 2×2 shifted for structures and 3×3 for energies, which are extrapolated from a Gaussian smearing of 0.2 eV. Each energy had a search for lower electronic states. rev-vdW-DF2's also tested for a magnet, and the other methods have spin only where it found one. In a bond or a structure the slab's atoms are marked (s) and the layer's (l), and z is from the slab's highest atom under the layer alone. Atoms count as bonded within 1.22 times the sum of their covalent radii plus 0.1 Å, and hollows of different stacking aren't told apart. Wavenumbers are with the slab held still, so by the reduced mass the stretch of a bond to one of its atoms is too low, by up to about half where that atom is much the lighter. The layer is held still too, so the stretch of a heavy atom's bond to one of its light atoms can be several times too low. The layer's copies are spectators, and whatever the equation names is added to them. Every structure has that same count, which stay whole on the slab but are arranged anew, and its energy is taken against the layer alone, as its own search arranged it, which needn't be the lowest way. What is added can squeeze the spectators into the rest of a small cell, which can cost more than on a wide face at this coverage. Only a metal atom that is added, bare or in a complex, may bond to spectators, and not if one of its ligands is their like. Any other bond to one counts as another species, and so as another step. Whether such a layer would form, or last at a process's temperature, isn't tested here.", "the_layer_alone_in_rev-vdW-DF2": {"copies_by_their_bonds": {"O to 2 Al and 1 Rh": 6}}, "known_errors": ["Against 9 binding energies of H, O and small molecules on Ru, Rh and Ir, derived from measurements, the mean absolute error was 0.33 eV (29% of the mean size) in rev-vdW-DF2, 0.49 (43%) in r²SCAN+rVV10, 0.33 (29%) in optB88-vdW and 0.29 (25%) in RPBE. In rev-vdW-DF2, all of them were too strong. RPBE's error is mostly that of NH₃ and two alkanes, which it binds too weakly or not at all. In rev-vdW-DF2, 7 differences between them of over 0.2 eV (0.61 on average) were 25% off, and 100% had the right sign. So rev-vdW-DF2 missed our pass mark (0.2 eV and 25%, with differences under 50% off and 85% right in sign). Trends between faces are barely tested. No measured case had a halogen, a precursor or a large ligand, or was on Mo or a compound.", "That check is of clean faces. Among spectators only two values were checked, water's binding among O on Ru and CO's barrier to burning among O on Rh (with 0.44 of a layer, against the measured 0.5), and the mean absolute error was 0.18 eV (20% of the mean size) in rev-vdW-DF2, 0.33 (37%) in r²SCAN+rVV10, 0.18 (21%) in optB88-vdW and 0.27 (30%) in RPBE. These are too few for a pass.", "A lower arrangement may exist. A fragment that is no step's reactant has seldom had such a start.", "Of 161 random states and tops on covered faces, a search twice as long from another seed found one lower by over 0.1 eV for 29 (18%), by 1.12 eV at most, and only a higher one for 25. It found one for 1 of the 2 that had none.", "In 14 random cases with no spin in the narrower cells, VASP's r²SCAN+rVV10 gave the saddles' heights over their two ends within 0.008 eV of this program's on average (1.0% of their mean size), and 0.04 eV at worst."], "search": "The learned potential PET-MAD relaxed 72 starts, and then 32 changes to the lowest. Some were set aside, as it bonded to a spectator (3 starts). Another learned potential relaxed the lowest again. DFT relaxed 5 of the proposed structures.", "reaction": "CH3CCC(CH3)O(g) → CH3CCC(CH3)O*", "its_energy_eV": {"covered": {"rev-vdW-DF2": -3.04, "r²SCAN+rVV10": -3.5, "optB88-vdW": -3.06, "RPBE": -1.42, "range": "2.08 eV, 75% of their mean size (0.46 eV without RPBE)", "signs": "agree"}, "clean": {"rev-vdW-DF2": -2.81, "r²SCAN+rVV10": -3.04, "optB88-vdW": -2.76, "RPBE": -1.44}}, "rise_from_the_clean_face_eV": {"rev-vdW-DF2": -0.24, "r²SCAN+rVV10": -0.46, "optB88-vdW": -0.3, "RPBE": 0.02, "range": "0.48 eV, 188% of their mean size (0.22 eV without RPBE)", "signs": "too near zero to tell"}, "in_rev-vdW-DF2": {"bonded": "C to 2 Al and 1 Rh (×2); C to 1 Rh; O to 1 Al", "bonded_on_the_clean_face": "C to 2 Rh; C to 1 Al and 1 Rh; O to 1 Al", "bonds_to_the_slab_Å": {"C5–Rh(s)": [2.15], "C5–Al(s)": [2.27, 2.29], "C6–Rh(s)": [2.09], "C6–Al(s)": [2.19, 2.35], "C7–Rh(s)": [2.51], "O12–Al(s)": [1.81]}, "own_bonds_Å": {"C1–C5": 1.5, "C5–C6": 1.39, "C6–C7": 1.43, "C7–C8": 1.5, "C7–O12": 1.33}, "bader_charge_e": -1.36, "bader_charges_e": {"C1": 0.03, "C5": -0.45, "C6": -0.57, "C7": 0.64, "C8": 0.01, "O12": -1.28}, "work_function_eV": {"the_layer_alone": 5.78, "with_it": 4.98}, "to_the_nearest_spectators_Å": ["H11–O(l) 2.39", "O12–O(l) 2.86", "O12–O(l) 3.00"], "structure_Å": "C1 0.00 0.00 2.41; H2 -1.00 -0.43 2.59; H3 0.67 -0.28 3.23; H4 -0.13 1.09 2.41; C5 0.53 -0.48 1.08; C6 1.69 -1.23 1.00; C7 2.59 -1.90 1.89; C8 2.09 -2.98 2.80; H9 1.96 -2.53 3.80; H10 2.84 -3.78 2.90; H11 1.13 -3.39 2.46; O12 3.83 -1.46 2.11; Al(s) 1.91 0.35 -0.51; Al(s) 0.04 -2.17 -0.38; Rh(s) -0.62 0.23 -0.58; Rh(s) 2.64 -2.15 -0.61; Al(s) 4.89 -1.95 0.72; O(l) -0.44 -3.56 0.66; O(l) 4.97 -3.73 0.79; O(l) 6.46 -1.12 0.70"}, "doubts": ["Some of these results are doubtful; see the notes after them."], "notes_on_the_results": {"doubts": ["CH3CCC(CH3)O*, with the layer, moves an atom of the slab by about 1.32 Å, so it doesn't simply lie on the face as that was cut."]}, "run_times": ["a search for a fragment's layers with the learned potential PET-MAD (82 atoms): 1,553 s on 16 vCPUs (AMD EPYC).", "anneals by molecular dynamics, and relaxations with a learned potential, and not DFT (70 atoms): 124 s on one shared H100.", "relaxations with a learned potential, and not DFT, 2 runs (70 to 82 atoms): 1 to 4 s each on one shared H100.", "rev-vdW-DF2 relaxation of a slab in our DFT code, 10 runs (70 to 82 atoms): 31 to 533 s each on 16 vCPUs (AMD EPYC, Intel Xeon).", "rev-vdW-DF2 single point on a slab in our DFT code, with a search for lower electronic states, 5 runs (70 to 82 atoms): 28 to 274 s each on 16 vCPUs (AMD EPYC, Intel Xeon).", "a search for a fragment's poses with the learned potential PET-MAD (76 atoms): 393 s on 16 vCPUs (AMD EPYC).", "a search for a fragment's poses among spectators with the learned potential PET-MAD (82 atoms): 264 s on 16 vCPUs (AMD EPYC).", "r²SCAN+rVV10 single point on a slab in our DFT code, with a search for lower electronic states, 2 runs (70 to 82 atoms): 85 to 299 s each on 16 vCPUs (AMD EPYC, Intel Xeon).", "optB88-vdW single point on a slab in our DFT code, with a search for lower electronic states, 2 runs (70 to 82 atoms): 60 to 98 s each on 16 vCPUs (Intel Xeon).", "RPBE single point on a slab in our DFT code, with a search for lower electronic states, 2 runs (70 to 82 atoms): 24 to 61 s each on 16 vCPUs (AMD EPYC, Intel Xeon).", "rev-vdW-DF2 force constants of an adsorbate by finite differences in our DFT code, 2 runs (82 atoms): 497 to 505 s each on 16 vCPUs (AMD EPYC)."]}